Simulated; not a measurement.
{"formula": "SiO2", "space_group": "P3_221", "property": "point defect", "of": {"defect": "Au on Si's site"}, "method": {"name": "HSE06 supercell at one k-point, with the atoms relaxed from where r²SCAN left them after a search in PBEsol, and corrected for its size", "program": "VASP 6.6.1, with our DFT code for the band gap and the permittivities, and pydefect 0.10.1 for the correction", "known_error": "Twelve levels of V to Ni in five semiconductors, none an oxide or halide, lay 0.2 eV too near the valence band on average and up to 0.75; those tests had no relaxation in the hybrid and no 4d or 5d guest. This method failed a later check on impurities of many sorts, though it would have passed without the cases in Ge. It missed 11 of 52 measured levels, and we allowed at most a fifth. With each missed one put at a band edge, it was off by 17% of the gap on average, and a guess of mid-gap by 24%. That leaves out 54 more, which it hadn't settled or hadn't been run for. Of the 33 in hosts other than Ge it missed 2, and was off by 9%, against that guess's 24%."}, "notes": ["Charges from +3 to −3 were calculated, in a supercell of 72 atoms whose images lie 9.8 Å apart. There, at one mean-value k-point, away from Γ, VASP relaxed 34 defect structures with PBEsol, and then, with r²SCAN, the best at each charge that the defect held. A relaxation stops, often at its first step in the second functional, once it is predicted to gain under 4 meV more in the first or 8 meV in the second, and that gain is counted. One that runs out of steps may have up to 50 meV left. The size correction (after Kumagai and Oba) uses a static permittivity of 4.4 to 4.6 by axis.", "Each charge's spin was chosen at a k-point that splits degenerate levels, and in PBEsol unless another came close there, so a higher one may be the true one. Only the nearest neighbours are listed, so longer bonds may be left out.", "Spin–orbit coupling is left out, though it is strong in the 5d shell of Au, so any level or spin that involves that shell is less sure.", "The remaining notes are on the crystal's structure and ground state.", "The gap in r²SCAN is typically 20 to 30% too narrow, by our tests."], "caution": "Some of these results are doubtful; see the notes after them.", "structure": {"cell": {"a": 4.923, "c": 5.418}, "sites": [["Si", "3a", 0.4693, 0, "2/3"], ["O", "6c", 0.1448, 0.7315, 0.5483]], "relaxed_in": "r²SCAN", "starting_structure": "a measured one from the Crystallography Open Database"}, "values": {"stable_charges": null, "transition_levels": null}, "ground_state": {"method": "r²SCAN", "program": "our DFT code", "energy_above_hull_meV_per_atom": 0, "magnetic_order": "none"}, "notes_on_the_results": {"notes": ["The defect's levels aren't settled, since at a charge of +1 a run didn't finish or didn't settle. The study goes on without counting those runs of the defect, so none of the numbers below is settled.", "VASP then relaxed the perfect cell and seven of the defect's structures in HSE06, on the same lattice. The perfect cell's atoms moved by up to 0.02 Å, which gained 0.05 eV, and the defect's structures were given the same moves beforehand. The valence-band top is the perfect cell's highest level, moved by r²SCAN's step from its k-point to the true top. The gap of 7.81 eV is HSE06's by our DFT code on r²SCAN's structure, plus the 0.03 eV by which relaxing widened it at the cell's k-point.", "As the Fermi level rises through the gap, the defect's charge goes from +2 to 0, then −1, then −2, then −3. (+2/0) lies 1.22 eV above the valence-band top and 6.59 eV below the conduction-band bottom. It takes more than one electron at once (negative U), and there the charge +1 lies 0.34 eV higher. (0/−1) lies 2.37 eV above the valence-band top and 5.44 eV below the conduction-band bottom. (−1/−2) lies 5.35 eV above the valence-band top and 2.46 eV below the conduction-band bottom. (−2/−3) lies 6.79 eV above the valence-band top and 1.02 eV below the conduction-band bottom.", "Counting from the valence-band top, the study from r²SCAN's energies, in HSE06's gap of 7.78 eV on r²SCAN's structure, has (+3/+2) at 0.07 eV; (+2/+1) at 0.95 eV; (+1/0) at 1.33 eV; (0/−1) at 2.68 eV; (−1/−2) at 5.27 eV; (−2/−3) at 6.53 eV.", "At a charge of −1, it has 4 O at 1.94 to 1.97 Å, where Si had 4 O at 1.61 Å, and 4 O atoms have moved 0.8 to 0.9 Å off their sites. At a charge of −2, with one unpaired electron and 64% of the atoms' spin on one Au, it has 4 O at 1.97 to 2.31 Å, where Si had 4 O at 1.61 Å, and lies 0.8 Å off the site, and 2 O atoms have moved 0.9 Å away from the defect's site. At a charge of 0, with one unpaired electron and 89% of the atoms' spin on one Au and two O, it has 4 O at 1.92 Å, where Si had 4 O at 1.61 Å, and 4 O atoms have moved 0.7 to 0.8 Å off their sites. At a charge of −3, it has 3 O at 2.02 to 2.46 Å, where Si had 4 O at 1.61 Å (of which 1 O is now 2.65 Å away), and lies 0.7 Å off the site, and 3 O atoms have moved 0.7 to 0.9 Å off their sites. At a charge of +2, with one unpaired electron and 97% of the atoms' spin on two O, it has 4 O at 1.95 to 2.16 Å, where Si had 4 O at 1.61 Å (of which 1 O is now 2.84 Å away), and lies 1.2 Å off the site, and one O atom has moved 1.6 Å off its site, and two O have formed a bond of 1.30 Å.", "The defect's own relaxation in HSE06 gained 0.08 eV at +3, 0.10 eV at +2, 0.04 eV at +1, 0.09 eV at 0, 0.04 eV at −1, 0.02 eV at −2 and 0.21 eV at −3.", "At a charge of −2 the defect can capture a hole from the valence-band top, which frees 5.35 eV. Its luminescence isn't settled, since its levels aren't, so these numbers are only for information. The atoms then move, by 11.8 amu^½ Å in mass-weighted distance, and give 1.44 eV to phonons, so the emission peaks at 3.91 eV. Of that relaxation, 0.37 eV is the correction for the cell's size, mostly for the ions' polarisation beyond it. The motion and its forces are only those within the cell. By the forces that set off that motion, the phonons' mean energy is 65 meV, and so the Huang–Rhys factor is 22. That makes the band 0.72 eV wide at half its height in the cold, and 0.78 eV at 300 K. The two states' parabolas cross 2.7 eV up, which is the classical barrier to capture without light. Any error in HSE06's gap passes into these energies.", "At a charge of +3 and +1 at least one starting structure didn't settle, or rearranged the whole cell, and is left out. Where Au has a partly filled d or f shell, its levels are less sure, since its starting structures and spins come from semilocal functionals, and a hybrid too can misplace such a shell.", "No functional gave this defect settled charges or levels, so there are none to compare."]}, "run_times": {"this_property": ["Our DFT code, r²SCAN single point (9 atoms, 5×5×5 k-mesh): 3 s on 4 vCPUs (AMD EPYC).", "Our DFT code, HSE06 single point with band energies (9 atoms, 4×4×4 k-mesh, bands at 3 k-points): 11 s on 16 vCPUs (AMD EPYC).", "Our DFT code, r²SCAN single point with band energies (9 atoms, 180 k-points, bands at 4 k-points): 4 s on 4 vCPUs (AMD EPYC).", "Our DFT code, r²SCAN DFPT Γ-point phonons, permittivity and Born charges with their ground state (9 atoms, 5×5×5 k-mesh, further k-points of its own for the field's response): 11 s on 16 vCPUs (AMD EPYC).", "pydefect, finite-size charge corrections, 43 runs: 2 to 4 s each on 4 vCPUs (AMD EPYC), summing to 1.9 min.", "Its runs, timed or not, include those on the perfect crystal, and the semilocal search for the defect's structures."]}}